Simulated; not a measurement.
{"formula": "Pb3GeO5", "space_group": "P2_1", "property": "point defect", "of": {"defect": "F on O's site", "site": ["O", "2a", 0.1248, 0.6936, 0.8933]}, "method": {"name": "r²SCAN supercell at one k-point, searched from several starting structures in PBEsol, corrected for its size, and set against HSE06's band edges", "program": "VASP 6.6.1, with our DFT code for the band edges and the permittivity, and pydefect 0.10.1 for the correction"}, "notes": ["Only the nearest neighbours are listed, so longer bonds may be left out. In such a compound of Pb, HSE06's gap may be too wide as well as too narrow, and the levels' depths err with it. The edges' error also passes into the formation energies of charged states, and of those with a shallow or localised carrier.", "The remaining notes are on the crystal's structure and ground state.", "The gap in r²SCAN is typically 20 to 30% too narrow, by our tests.", "With spin–orbit coupling a gap in r²SCAN is usually too narrow, so it needn't be nearer the real one than the gap without."], "caution": "The crystal's structure or ground state is in some doubt; see the notes after the results.", "structure": {"cell": {"a": 5.314, "b": 10.552, "c": 5.543, "beta": 93.17}, "sites": [["Pb", "2a", 0.0058, 0, 0.019], ["Pb", "2a", 0.0146, 0.7332, 0.4953], ["Pb", "2a", 0.476, 0.2487, 0.0526], ["Ge", "2a", 0.4758, 0.0082, 0.5536], ["O", "2a", 0.1248, 0.6936, 0.8933], ["O", "2a", 0.2, 0.5434, 0.4029], ["O", "2a", 0.3332, 0.0691, 0.8109], ["O", "2a", 0.3296, 0.0904, 0.3058], ["O", "2a", 0.4265, 0.8446, 0.5323]], "relaxed_in": "r²SCAN", "starting_structure": "a measured one from the Crystallography Open Database"}, "values": {"host_band_gap_eV": 3.31, "stable_charges": [1, -1], "transition_levels": [{"charges": "+1/-1", "above_valence_band_eV": 2.84, "below_conduction_band_eV": 0.46}], "formation_energy_with_fermi_level_at_valence_band_top_eV": {"+1": -1.69, "0": 1.39, "-1": 3.99}, "formation_energy_with_fermi_level_in_mid_gap_eV": -0.04, "growth_for_these_energies": {"favours_the_defect": "most", "chemical_potentials_from_elements_at_0_K_eV": {"F": -3.86, "O": -2.51}, "in_equilibrium_with": ["elemental Pb", "solid Pb₅Ge₃O₁₁ from the Materials Project", "solid Pb₂OF₂ from the Materials Project"]}, "capture_of_a_carrier": {"charge_before": -1, "captures": "hole", "zero_phonon_line_eV": 2.6, "relaxation_energy_eV": 0.7, "mean_phonon_energy_meV": 32, "huang_rhys_factor": 22.2, "classical_barrier_to_nonradiative_capture_eV": 1.28, "emission_peak_if_radiative_eV": 1.9, "emission_width_at_300_K_eV": 0.48}}, "ground_state": {"method": "r²SCAN", "program": "our DFT code", "energy_above_hull_meV_per_atom": 0, "magnetic_order": "none"}, "notes_on_the_results": {"notes": ["Charges from +1 to −1 were calculated, in a supercell of 72 atoms whose images lie 11.1 Å apart. There, at one mean-value k-point, away from Γ, VASP relaxed 14 defect structures with PBEsol, and then, with r²SCAN, the best at each charge that the defect held. A relaxation stops, often at its first step in the second functional, once it is predicted to gain under 4 meV more in the first or 8 meV in the second, and that gain is counted. One that runs out of steps may have up to 50 meV left. The size correction (after Kumagai and Oba) uses a static permittivity of 12 to 28 by axis. Of three sites it is on the one that is lowest at a charge of +1, by 0.47 and 0.52 eV in PBEsol. Its other charges were started only there, and on another site its levels may differ. Of the five sites that O has, only three were calculated.", "Aligned by the mean electrostatic potential, HSE06's valence-band top lies 0.41 eV below r²SCAN's, and its conduction-band bottom 0.14 eV above r²SCAN's, whose gap is 2.76 eV with the supercell's settings. These values leave out spin–orbit coupling, which narrows the ground state's gap by 0.17 eV. Unless it is said below, a deep level stays put while those edges move, so its depth changes by that edge's shift.", "The level (+1/−1) takes more than one electron at once (negative U), and there the charge 0 lies 0.24 eV higher.", "At a charge of +1, it has 3 Pb at 2.34 to 2.55 Å and 1 O at 2.77 Å, where O had 3 Pb at 2.20 to 2.29 Å and 1 O at 2.82 Å. At a charge of −1, it has 5 Pb at 2.42 to 2.79 Å and 2 O at 2.79 to 2.89 Å, where O had 3 Pb at 2.20 to 2.29 Å (of which 1 Pb is now 3.35 Å away), and lies 1.3 Å off the site.", "At a charge of −1 the defect can capture a hole from the valence-band top, which frees 2.60 eV. The atoms then move, by 6.4 amu^½ Å in mass-weighted distance, and give 0.70 eV to phonons, so the emission peaks at 1.90 eV. Of that relaxation, 0.25 eV is the correction for the cell's size, mostly for the ions' polarisation beyond it. The motion and its forces are only those within the cell. By the forces that set off that motion, the phonons' mean energy is 32 meV, and so the Huang–Rhys factor is 22. That makes the band 0.35 eV wide at half its height in the cold, and 0.48 eV at 300 K. The two states' parabolas cross 1.3 eV up, which is the classical barrier to capture without light. Any error in HSE06's gap passes into these energies. This capture is at the level (0/−1), 2.60 eV above the valence-band top and 0.70 eV below the conduction-band bottom. That isn't among the levels above, since the state at a charge of 0 misses being stable by 0.24 eV where it comes nearest. In that state, with one unpaired electron and 51% of the atoms' spin on two Pb, it has 4 Pb at 2.32 to 2.82 Å, where O had 3 Pb at 2.20 to 2.29 Å (of which 1 Pb is now 3.34 Å away), and lies 1.0 Å off the site. Stiff modes rule the phonons' mean energy, so the Huang–Rhys factor is a lower bound. The hole is taken from its band's edge, though by this method it first traps itself in this crystal, by 0.31 eV, which would lower the zero-phonon line by as much. In our tests in GaN, this method's emission peaks were 0.15 to 0.9 eV too low.", "F₂ and O₂ are taken as no richer than at 1000 K and 1 bar, and all else is at 0 K. With the Fermi level less than 1.69 eV above the valence-band top its energy is below zero, so it would form until it had pushed the Fermi level back.", "The remaining notes are on the crystal's structure and ground state.", "Learned potentials relaxed some other structures of this formula and put them higher, and DFT didn't calculate them, so one may still be lower."], "on_the_method": {"known_error": "Twenty donors' levels were 0.15 eV from measured ones on average, but the seven deeper than 0.1 eV were 0.4 off and the worst 1.4; formation energies were 0.5 eV off for Schottky and Frenkel pairs, nearly all in halides, and a like calculation of neutral oxygen vacancies was 0.8 eV off."}}, "run_times": {"this_property": ["Our DFT code, r²SCAN single point (18 atoms, 36 k-points): 20 s on 4 vCPUs (Intel Xeon 6975P-C).", "Our DFT code, HSE06 single point with band energies (18 atoms, 45 k-points, bands at 2 k-points): 2.7 min on 16 vCPUs (AMD EPYC).", "Our DFT code, r²SCAN single point with band energies (18 atoms, 64 k-points, bands at 4 k-points): 16 s on 4 vCPUs (AMD EPYC).", "Our DFT code, r²SCAN DFPT Γ-point phonons, permittivity and Born charges with their ground state (18 atoms, 48 k-points, further k-points of its own for the field's response): 83 s on 16 vCPUs (AMD EPYC).", "pydefect, finite-size charge corrections, 14 runs: 2 to 5 s each on 4 vCPUs, summing to 34 s.", "Its runs, timed or not, include those on the perfect crystal, and any on an element, but not those behind its hull of competing phases."]}}